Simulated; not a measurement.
{"series": "A molecule breaks one of a surface atom's bonds (the etchant: Br₂; the proton's relay: none; the surface: Ge(110), with one H on each top Ge atom; the site: 1; the atom's end groups at first: Br; the kind of bond: one to the solid; the earlier steps' gas: HBr)", "what_changes": "the number of earlier steps on that atom, and where an atom has unlike bonds the one that breaks", "about": "These values are gathered from the members' own records, and the series may have further members that aren't given here. A pair of members is compared in the methods that have both. The methods disagree on it if two put it in opposite orders, each by more than any stated margin, and it's otherwise too close to tell if one is within that margin. Signs are counted likewise. A percentage is null where the mean size is within the margin. Agreement between methods doesn't show that they're right.", "quantities": [{"quantity": "the adsorption energy, in eV", "methods_and_checks": ["Plane-wave PAW DFT on slabs in the DFT code, with no zero-point terms. A learned potential proposed the structures, r²SCAN+rVV10 converged them, and any other method is a single point on those. Where 17 saddles from the same search were set against experiments, mostly for small molecules on silicon and metals, r²SCAN+rVV10's energy from the gas was off by 0.38 eV on average (70% of their mean size), and too low in 16. Against seven measured activation energies of eliminations from silanes, halodisilanes and germanes in the gas, r²SCAN+rVV10 with zero-point terms was off by 0.18 eV on average (8%), and missed our mark on the changes between like reactions (0.28 eV off, or about 100% of their mean size). On those molecules ωB97M-V (7%) and CCSD(T) (5%) met our marks. The highest step of one atom's removal didn't predict the measured activation energies of eight whole etches of Si and SiO₂, and missed our mark. Three of those, all by halogens or their atoms, had a stage for which no path to a stable product was found, and the other five were off by 0.8 eV on average (about 80%). RPBE has no dispersion term, so can put a state that dispersion binds, as it does a large adsorbed molecule, far too high. The methods' agreement is therefore also counted without it."], "members": [{"member": "0, (*Ge)(*GeH)₂GeBr, bond to *Ge (a back bond)", "note": "Its own record lists a doubt. A search for the etchant's first reaction there has a record of its own.", "r²SCAN+rVV10": -0.39, "HSE06-D3(BJ)": -0.42, "rev-vdW-DF2": -0.41, "RPBE": -0.03, "ωB97M-V": -0.27}, {"member": "1, (*Ge)(*GeH)GeBr₂, bond to *Ge (a back bond)", "note": "Its own record lists a doubt. A search for the etchant's first reaction there has a record of its own. Earlier steps pressed their atoms into a tight place, and the value includes the relief of any strain there.", "r²SCAN+rVV10": -0.49, "HSE06-D3(BJ)": -0.49, "rev-vdW-DF2": -0.5, "RPBE": 0.0, "ωB97M-V": -0.33}], "agreement": {"margin": 0.03, "all methods but RPBE": {"on_each_member's_sign": {"agree": 2, "disagree": 0}, "on_each_pair's_order": {"agree": 1, "disagree": 0}}, "all methods": {"on_each_member's_sign": {"agree": 0, "disagree": 0, "too_close_to_tell": 2}, "on_each_pair's_order": {"agree": 0, "disagree": 0, "too_close_to_tell": 1}}, "HSE06-D3(BJ) against r²SCAN+rVV10": {"on_each_member's_sign": {"agree": 2, "disagree": 0}, "on_each_pair's_order": {"agree": 1, "disagree": 0}, "mean_difference": -0.015, "mean_absolute_difference_as_percent_of_the_mean_size": 3.4, "mean_absolute_difference_in_changes_between_members_as_percent_of_their_mean_size": 30.0}, "rev-vdW-DF2 against r²SCAN+rVV10": {"on_each_member's_sign": {"agree": 2, "disagree": 0}, "on_each_pair's_order": {"agree": 1, "disagree": 0}, "mean_difference": -0.015, "mean_absolute_difference_as_percent_of_the_mean_size": 3.4, "mean_absolute_difference_in_changes_between_members_as_percent_of_their_mean_size": 10.0}, "ωB97M-V against r²SCAN+rVV10": {"on_each_member's_sign": {"agree": 2, "disagree": 0}, "on_each_pair's_order": {"agree": 1, "disagree": 0}, "mean_difference": 0.14, "mean_absolute_difference_as_percent_of_the_mean_size": 31.8, "mean_absolute_difference_in_changes_between_members_as_percent_of_their_mean_size": 40.0}, "RPBE against r²SCAN+rVV10": {"on_each_member's_sign": {"agree": 0, "disagree": 0, "too_close_to_tell": 2}, "on_each_pair's_order": {"agree": 0, "disagree": 0, "too_close_to_tell": 1}, "mean_difference": 0.425, "mean_absolute_difference_as_percent_of_the_mean_size": 96.6, "mean_absolute_difference_in_changes_between_members_as_percent_of_their_mean_size": 130.0}}}, {"quantity": "the reaction energy, in eV", "methods_and_checks": ["Plane-wave PAW DFT on slabs in the DFT code, with no zero-point terms. A learned potential proposed the structures, r²SCAN+rVV10 converged them, and any other method is a single point on those. Where 17 saddles from the same search were set against experiments, mostly for small molecules on silicon and metals, r²SCAN+rVV10's energy from the gas was off by 0.38 eV on average (70% of their mean size), and too low in 16. Against seven measured activation energies of eliminations from silanes, halodisilanes and germanes in the gas, r²SCAN+rVV10 with zero-point terms was off by 0.18 eV on average (8%), and missed our mark on the changes between like reactions (0.28 eV off, or about 100% of their mean size). On those molecules ωB97M-V (7%) and CCSD(T) (5%) met our marks. The highest step of one atom's removal didn't predict the measured activation energies of eight whole etches of Si and SiO₂, and missed our mark. Three of those, all by halogens or their atoms, had a stage for which no path to a stable product was found, and the other five were off by 0.8 eV on average (about 80%). RPBE has no dispersion term, so can put a state that dispersion binds, as it does a large adsorbed molecule, far too high. The methods' agreement is therefore also counted without it."], "members": [{"member": "0, (*Ge)(*GeH)₂GeBr, bond to *Ge (a back bond)", "note": "Its own record lists a doubt. A search for the etchant's first reaction there has a record of its own.", "r²SCAN+rVV10": -1.38, "HSE06-D3(BJ)": -1.37, "rev-vdW-DF2": -1.32, "RPBE": -0.68, "ωB97M-V": -1.3}, {"member": "0, (*Ge)(*GeH)₂GeBr, bond to *GeH (a chain bond)", "note": "Its own record lists a doubt. A search for the etchant's first reaction there has a record of its own. It's to the lowest product found. ", "r²SCAN+rVV10": -0.75, "HSE06-D3(BJ)": -0.83, "rev-vdW-DF2": -0.6, "RPBE": 0.3}, {"member": "1, (*Ge)(*GeH)GeBr₂, bond to *Ge (a back bond)", "note": "Its own record lists a doubt. A search for the etchant's first reaction there has a record of its own. Earlier steps pressed their atoms into a tight place, and the value includes the relief of any strain there.", "r²SCAN+rVV10": -3.01, "HSE06-D3(BJ)": -2.94, "rev-vdW-DF2": -2.76, "RPBE": -2.44, "ωB97M-V": -3.12}, {"member": "1, (*Ge)(*GeH)GeBr₂, bond to *GeH (a chain bond)", "note": "Other bonds changed too, so its value isn't this step's. Earlier steps pressed their atoms into a tight place, and the value includes the relief of any strain there."}], "agreement": {"margin": 0.03, "all methods but RPBE": {"on_each_member's_sign": {"agree": 3, "disagree": 0}, "on_each_pair's_order": {"agree": 3, "disagree": 0}}, "all methods": {"on_each_member's_sign": {"agree": 2, "disagree": 1}, "on_each_pair's_order": {"agree": 3, "disagree": 0}}, "HSE06-D3(BJ) against r²SCAN+rVV10": {"on_each_member's_sign": {"agree": 3, "disagree": 0}, "on_each_pair's_order": {"agree": 3, "disagree": 0}, "mean_difference": 0.0, "mean_absolute_difference_as_percent_of_the_mean_size": 3.1, "mean_absolute_difference_in_changes_between_members_as_percent_of_their_mean_size": 6.6}, "rev-vdW-DF2 against r²SCAN+rVV10": {"on_each_member's_sign": {"agree": 3, "disagree": 0}, "on_each_pair's_order": {"agree": 3, "disagree": 0}, "mean_difference": 0.153, "mean_absolute_difference_as_percent_of_the_mean_size": 8.9, "mean_absolute_difference_in_changes_between_members_as_percent_of_their_mean_size": 8.4}, "ωB97M-V against r²SCAN+rVV10": {"on_each_member's_sign": {"agree": 2, "disagree": 0}, "on_each_pair's_order": {"agree": 1, "disagree": 0}, "mean_difference": -0.015, "mean_absolute_difference_as_percent_of_the_mean_size": 4.3, "mean_absolute_difference_in_changes_between_members_as_percent_of_their_mean_size": 11.7}, "RPBE against r²SCAN+rVV10": {"on_each_member's_sign": {"agree": 2, "disagree": 1}, "on_each_pair's_order": {"agree": 3, "disagree": 0}, "mean_difference": 0.773, "mean_absolute_difference_as_percent_of_the_mean_size": 45.1, "mean_absolute_difference_in_changes_between_members_as_percent_of_their_mean_size": 21.2}}}]}